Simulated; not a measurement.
{"formula": "PtInS", "space_group": "Pmn2_1", "property": "relaxed structure and formation energy", "method": {"name": "r²SCAN", "program": "our DFT code", "known_error": "On compounds other than oxides and halides in our tests, it missed measured formation enthalpies by 0.06 eV per atom and volumes by 1.6% on average. Its competing phases and elements may have used any of our builds. Put on one zero, their energies agreed within 0.13 meV per atom in nine of ten, but about one magnetic run in fifty ended in another state."}, "notes": ["A learned potential took the relaxation's first steps, and DFT finished it. No distortion of lower symmetry was looked for, except any that an order of spins or orbitals brings, so the crystal may be unstable against one.", "The values with spin–orbit coupling rest on a further run, with no atom moved. All the others leave it out. In our tests on six compounds, our DFT code and VASP differed by 0.01 eV per atom on average in the coupling's effect on the formation energy.", "The hull is built from a list of measured and predicted phases of these elements, in the same method. Most of those were relaxed by a learned potential and then loosely by DFT, which in a few left the potential's cell as it was.", "In our tests the cohesive energies of 22 transition metals missed by 0.4 eV per atom on average, and a compound carries its elements' errors in proportion.", "The states at the Fermi level are averaged over about 0.1 eV.", "A label such as Pt1 counts that element's sites, in the structure's order.", "The formation energy is relative to fcc Pt, tetragonal In and orthorhombic S₈.", "Our list of phases has no other structure of this formula, so none was compared."], "structure": {"cell": {"a": 10.73, "b": 5.285, "c": 6.365}, "sites": [["Pt", "2a", 0, 0.2304, 0], ["Pt", "4b", 0.1661, 0.7247, 0.4501], ["In", "2a", 0, 0.3892, 0.6107], ["In", "4b", 0.1602, 0.913, 0.8349], ["S", "2a", 0, 0.9997, 0.3468], ["S", "4b", 0.1754, 0.5313, 0.087]], "relaxed_in": "r²SCAN", "before_relaxation": {"source": "a calculated one from the Alexandria database", "space_group": "Pmn2_1", "cell": {"a": 10.797, "b": 5.337, "c": 6.401}, "sites": [["Pt", "2a", 0, 0.2318, 0], ["Pt", "4b", 0.1665, 0.7231, 0.4442], ["In", "2a", 0, 0.3882, 0.6076], ["In", "4b", 0.1597, 0.9124, 0.8307], ["S", "2a", 0, 0.9969, 0.3429], ["S", "4b", 0.1745, 0.5294, 0.0836]]}}, "values": {"formation_energy_eV_per_atom": -0.583, "energy_above_hull_meV_per_atom": 70, "cohesive_energy_eV_per_atom": 4.26, "band_gap_eV": 0.0, "states_at_fermi_level_per_eV_per_atom": 0.26, "unenhanced_sommerfeld_coefficient_mJ_per_K2_per_mol_of_atoms": 0.61, "density_g_per_cm3": 9.44, "volume_Å3_per_atom": 20.05, "magnetic_order": "none", "formation_energy_with_spin_orbit_eV_per_atom": -0.566, "band_gap_with_spin_orbit_eV": 0.0, "states_at_fermi_level_with_spin_orbit_per_eV_per_atom": 0.27, "dimensions_of_bonding": 3, "is_polar": true, "nearest_neighbours_Å": {"Pt–S": 2.34, "In–S": 2.58, "Pt–In": 2.62}, "neighbours": {"Pt1": "3 S (1 at 2.52 and 2 at 2.53 Å) and 3 In at 2.62 Å", "Pt2": "3 S (1 at 2.34, 1 at 2.39 and 1 at 2.53 Å) and 3 In (1 at 2.64, 1 at 2.71 and 1 at 2.77 Å)", "In1": "3 Pt (1 at 2.62 and 2 at 2.71 Å), 1 S at 2.66 Å and 2 In at 3.37 Å", "In2": "1 S at 2.58 Å, 3 Pt (1 at 2.62, 1 at 2.64 and 1 at 2.77 Å) and 2 In at 3.37 and 3.44 Å [1 more S at 3.33 Å]", "S1": "3 Pt (2 at 2.39 and 1 at 2.52 Å) and 1 In at 2.66 Å [SPt₃In tetrahedron, angles 96 to 122°]", "S2": "3 Pt (1 at 2.34 and 2 at 2.53 Å) and 1 In at 2.58 Å [SPt₃In tetrahedron, angles 95 to 127°]"}, "shortest_distances_of_other_pairs_Å": {"Pt–Pt": 3.57}, "lowest_mixture_of_other_formulas": [{"formula": "Pt3In2", "space_group": "P6_3/mmc", "share_of_atoms": 0.417, "formation_energy_eV_per_atom": -0.583, "structure_is_from": "the Materials Project"}, {"formula": "In2S3", "space_group": "I4_1/amd", "share_of_atoms": 0.417, "formation_energy_eV_per_atom": -0.767, "structure_is_from": "the Materials Project"}, {"formula": "PtS", "space_group": "P4_2/mmc", "share_of_atoms": 0.167, "formation_energy_eV_per_atom": -0.546, "structure_is_from": "the Materials Project"}], "energy_above_that_mixture_meV_per_atom": 70}, "notes_on_the_results": {"notes": ["Through its 3 S, each Pt shares corners with 6 Pt (Pt–S–Pt 95 to 127°). That count leaves out In.", "No lower state came from starting with parallel or opposed spins.", "Its electrons could fill whole bands, but these overlap the next by at least 1.00 eV."]}, "run_times": {"relaxation_and_ground_state": ["The learned potential PET-MAD, first guess at the structure, which DFT may not use (18 atoms): 10 s on 4 vCPUs (Intel Xeon).", "Our DFT code, r²SCAN single point, 5 runs (18 atoms): from 22 s (100 k-points, light settings) to 34 s (120 k-points, light settings) on 4 vCPUs (Intel Xeon), summing to 2.5 min.", "Our DFT code, r²SCAN single point, 9 runs: from 12 s (18 atoms, 100 k-points, spin-polarised, light settings) to 41 s (36 atoms, 60 k-points, spin-polarised, light settings) on 16 vCPUs, summing to 3.9 min.", "Our DFT code, r²SCAN relaxation (18 atoms, 108 k-points, 7 steps): 32 s on 16 vCPUs (Intel Xeon).", "Our DFT code, r²SCAN single point with band energies (18 atoms, 120 k-points, bands at 133 k-points): 52 s on 16 vCPUs (Intel Xeon).", "Our DFT code, r²SCAN single point with density of states (18 atoms, 64 k-points, 512-point k-mesh for the density of states): 42 s on 16 vCPUs (Intel Xeon).", "Our DFT code, r²SCAN+SOC single point with density of states (18 atoms, 64 k-points, 512-point k-mesh for the density of states): 2.8 min on 16 vCPUs (Intel Xeon).", "Together these used 2.5 vCPU-hours."]}}